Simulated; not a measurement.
{"formula": "Mg2In", "space_group": "P-62m", "property": "Raman spectrum", "method": {"name": "harmonic modes at Γ, from force constants by perturbation theory in r²SCAN", "program": "The DFT code, with our own scripts for the modes and their symmetries", "known_error": "In our tests on 8 metals, half of 23 measured Raman lines were met within 2.1%, but three were 13 to 15% off."}, "notes": ["The lines' areas aren't calculated.", "The k-points can move a metal's low modes far: in our tests a denser mesh raised one by half in one metal, and made a large imaginary one real in another."], "caution": "Some of these results are doubtful; see the notes after them.", "values": {"lines_allowed_by_symmetry": 10, "strongest_line_cm-1": null, "strongest_line_percent_of_area": null, "strongest_line_efficiency_1e-9_per_cm_per_sr": null, "total_efficiency_1e-9_per_cm_per_sr": null, "lines": [{"frequency_cm-1": 80, "symmetry": "E′", "kinetic_energy_and_motion": "In 86%"}, {"frequency_cm-1": 92, "symmetry": "E′", "kinetic_energy_and_motion": "In 86%"}, {"frequency_cm-1": 131, "symmetry": "E″", "kinetic_energy_and_motion": "Mg 100%"}, {"frequency_cm-1": 139, "symmetry": "E″", "kinetic_energy_and_motion": "Mg 100%"}, {"frequency_cm-1": 154, "symmetry": "A1′", "kinetic_energy_and_motion": "Mg 100%"}, {"frequency_cm-1": 177, "symmetry": "E′", "kinetic_energy_and_motion": "Mg 73%, In 27%"}, {"frequency_cm-1": 186, "symmetry": "E′", "kinetic_energy_and_motion": "Mg 86%"}, {"frequency_cm-1": 224, "symmetry": "E′", "kinetic_energy_and_motion": "Mg 93%"}, {"frequency_cm-1": 231, "symmetry": "E′", "kinetic_energy_and_motion": "Mg 90%"}, {"frequency_cm-1": 236, "symmetry": "A1′", "kinetic_energy_and_motion": "Mg 100%"}], "optical_modes_by_where_symmetry_allows_them": {"Raman": "2A1′ + 2E″", "infrared": "3A2″", "Raman and infrared": "6E′", "neither Raman nor infrared": "A1″ + 2A2′"}}, "structure": {"cell": {"a": 8.31, "c": 3.406}, "sites": [["Mg", "3f", 0.3693, 0, 0], ["Mg", "3g", 0.7076, 0, 0.5], ["In", "1a", 0, 0, 0], ["In", "2d", "1/3", "2/3", 0.5]], "relaxed_in": "r²SCAN", "starting_structure": "a calculated one from the Materials Project"}, "ground_state": {"method": "r²SCAN", "program": "dft", "energy_above_hull_meV_per_atom": 0, "magnetic_order": "none"}, "notes_on_the_results": {"notes": ["In r²SCAN the crystal has no gap, so any laser would be in resonance.", "A separate calculation of its harmonic spectrum, by frozen waves, found no imaginary mode at its own wavevectors."]}, "run_times": {"this_property": ["r²SCAN DFPT Γ-point phonons with their ground state (9 atoms, 540 k-points): 7.7 min on 16 vCPUs (AMD EPYC)."]}}